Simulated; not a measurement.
{"formula": "IrF3", "space_group": "R-3c", "property": "Seebeck coefficient against doping and temperature", "of": {"carriers": "holes"}, "method": {"name": "Boltzmann equation at a constant relaxation time, on HSE06's bands with spin–orbit coupling, as our own script fitted them to its levels and r²SCAN's", "program": "The DFT code and BoltzTraP2 26.3.1"}, "notes": ["BoltzTraP2 interpolated the bands from 215 k-points that symmetry leaves distinct, and misses further points near the edges by about 1 meV.", "Each mass is that of one parabolic band with as many holes and the same conductivity or Seebeck coefficient.", "The values without an axis are for grains of all orientations side by side.", "While one sign of carrier conducts, the coefficient depends on how the relaxation time changes with energy, and not on its length. The second set of values has scattering in proportion to the density of states, which in doped crystals missed measurements by more, nearly always falling short, and sometimes had the wrong sign.", "Doping only moves the Fermi level in the static crystal's bands, which is crude at 10²¹ per cm³. Phonon drag and polarons are left out, and whether the crystal can be so doped or so heated isn't calculated.", "The remaining notes are on the crystal's structure and ground state.", "In our tests on compounds of Rh, Ir, Pd, Pt or Au with oxygen or a halogen, the gap in r²SCAN was typically 30 to 50% narrower than HSE06's, which may itself be too wide."], "caution": "Some of these results are doubtful; see the notes after them.", "values": {"net_doping_per_cm3": [1e+18, 1e+19, 1e+20, 1e+21], "seebeck_coefficient_microvolt_per_K": {"300 K": [669, 471, 281, 138], "600 K": [798, 600, 403, 217], "900 K": [839, 641, 443, 246]}, "seebeck_coefficient_with_scattering_by_density_of_states_microvolt_per_K": {"300 K": [581, 383, 192, 38], "600 K": [705, 507, 310, 131], "900 K": [780, 582, 384, 197]}, "seebeck_coefficient_by_axis_microvolt_per_K": {"a": {"300 K": [669, 472, 281, 136], "600 K": [796, 598, 401, 215], "900 K": [838, 640, 442, 245]}, "c": {"300 K": [668, 471, 281, 142], "600 K": [801, 603, 406, 221], "900 K": [841, 643, 444, 248]}}, "conductivity_over_relaxation_time_1e18_per_ohm_m_s": {"300 K": [0.0066, 0.066, 0.64, 5.1], "600 K": [0.004, 0.04, 0.4, 3.6], "900 K": [0.0029, 0.029, 0.28, 2.7]}, "conductivity_over_relaxation_time_by_axis_1e18_per_ohm_m_s": {"a": {"300 K": [0.0066, 0.066, 0.64, 5.1], "600 K": [0.004, 0.04, 0.39, 3.5], "900 K": [0.0028, 0.028, 0.28, 2.6]}, "c": {"300 K": [0.0067, 0.066, 0.64, 5.1], "600 K": [0.0041, 0.041, 0.41, 3.7], "900 K": [0.003, 0.03, 0.29, 2.8]}}, "fermi_level_below_the_valence_band_top_eV": {"300 K": [-0.13, -0.07, -0.01, 0.07], "600 K": [-0.35, -0.23, -0.11, 0.02], "900 K": [-0.59, -0.41, -0.24, -0.05]}, "conductivity_mass_in_electron_masses": {"300 K": [4.2, 4.3, 4.4, 5.5], "600 K": [7.0, 7.0, 7.1, 7.9], "900 K": [9.8, 9.8, 9.9, 11]}, "seebeck_mass_in_electron_masses": {"300 K": [3.9, 3.9, 4.0, 5.4], "600 K": [5.3, 5.3, 5.3, 5.6], "900 K": [4.8, 4.8, 4.8, 4.7]}, "highest_power_factor_over_relaxation_time_1e10_W_per_m_K2_s": {"300 K": 9.8, "600 K": 17, "900 K": 16}, "doping_at_that_power_factor_per_cm3": {"300 K": 1e+21, "600 K": 1e+21, "900 K": 1e+21}, "seebeck_coefficient_at_that_power_factor_microvolt_per_K": {"300 K": 138, "600 K": 217, "900 K": 246}, "gap_of_these_bands_eV": 3.11}, "structure": {"cell": {"a": 4.94, "c": 13.723}, "sites": [["Ir", "6b", 0, 0, 0], ["F", "18e", 0.3301, 0, 0.25]], "relaxed_in": "r²SCAN", "starting_structure": "a measured one from the Crystallography Open Database"}, "ground_state": {"method": "r²SCAN", "program": "dft", "energy_above_hull_meV_per_atom": 0, "magnetic_order": "none"}, "notes_on_the_results": {"notes": ["The bands are r²SCAN's, corrected by a fit to HSE06's own levels at 49 k-points. Near the edges the fit misses a point that is left out of it by about 4 meV, on average.", "The bands have a gap of 3.11 eV, against a gap of 1.58 eV in r²SCAN with spin–orbit coupling.", "Within 0.3 eV of their top, the valence bands have maxima at Γ (one valley).", "The highest power factor is sought among the dopings of 10¹⁷ to 10²¹ per cm³ that give the coefficient the carriers' own sign, and leave the Fermi level within 0.5 eV of the gap. At 300, 600 and 900 K it is still rising at one of those limits."], "on_the_method": {"known_error": "In our only tests with gaps over 1 eV in r²SCAN, on three oxides and TiCoSb, whose gaps reach 2.2 eV, it fell short of all 14 measured coefficients, typically by a third."}}, "run_times": {"this_property": ["r²SCAN+SOC single point with band energies, 3 runs (8 atoms, 100 k-points): from 8 s (bands at 49 k-points) to 11 s (bands at 108 k-points) on 16 vCPUs (AMD EPYC), summing to 28 s.", "r²SCAN+SOC single point with band energies, 2 runs (8 atoms, 100 k-points): 11 s (bands at 13 k-points) and 12 s (bands at 24 k-points) on 4 vCPUs (AMD EPYC).", "Gaussian-process model of a hybrid's correction to the bands, 3 runs: 1 s each on 4 vCPUs, summing to 3 s.", "HSE06+SOC single point with band energies, 2 runs (8 atoms, 4×4×4 k-mesh, light settings): 58 s (bands at 16 k-points) and 62 s (bands at 20 k-points) on 16 vCPUs (AMD EPYC).", "BoltzTraP2, band interpolation and Boltzmann transport (8 atoms, 6 bands, 215 irreducible k-points): 6 s on 4 vCPUs (AMD EPYC).", "BoltzTraP2, band interpolation and search for valleys (8 atoms, 6 bands, 215 irreducible k-points): 3 s on 4 vCPUs (AMD EPYC).", "Together these used 42 vCPU-minutes."]}}